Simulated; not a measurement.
{"series": "Knocking F off fluorinated α-Al₂O₃(0001), with 15.3 bridging F per nm², from atom 105", "what_changes": "the kick's angle from the normal, at one azimuth", "about": "These values are gathered from the members' own records, and the series may have further members that aren't given here. A pair of members is compared in the methods that have both. The methods disagree on it if two put it in opposite orders, each by more than any stated margin, and it's otherwise too close to tell if one is within that margin. Signs are counted likewise. A percentage is null where the mean size is within the margin. Agreement between methods doesn't show that they're right.", "quantities": [{"quantity": "the least kick that takes it off, in eV", "methods_and_checks": ["Molecular dynamics in r²SCAN in VASP, on few k-points, with each threshold found to within 3%. Where surfaces are compared, each has one site, chosen for its few bonds to the host, and beside a foreign atom if any is. It needn't be the easiest site. A group's atoms all get the same velocity, and the threshold for a recoil of just one of them could be quite different. A sample was searched again in other functionals. Three thresholds in r²SCAN were checked against electron-beam damage. A threshold's largest part is the energy to free an atom, which was checked by 24 elements' cohesive energies, without zero-point or spin–orbit terms. In r²SCAN those are a mean of 0.36 eV (6%) off, and the differences between elements 0.51 eV (25%), of which 94% have the right sign. The three thresholds meet the marks that were set beforehand, and those differences miss theirs, of 20%. Neither check has a surface of this sort, so it's unchecked."], "members": [{"member": "0°", "r²SCAN": 9.23}, {"member": "25°", "r²SCAN": 9.27}, {"member": "50°", "r²SCAN": 13.2}]}, {"quantity": "the frozen removal energy, in eV", "methods_and_checks": ["In VASP, on few k-points. The energy to take the kicked atoms far away with every atom frozen, theirs and the slab's, as single points on the r²SCAN structure. The slab and the free atoms are each neutral, and each the lowest that a few starting spins led to. The other methods start from r²SCAN's electronic states, and only rVV10 has long-range dispersion. Nothing relaxes, so it's more than a desorption energy. It can't be measured."], "members": [{"member": "0°", "r²SCAN": 7.85, "r²SCAN+rVV10": 7.93, "PBEsol": 7.97, "RPBE": 7.18, "HSE06": 7.55}, {"member": "25°", "r²SCAN": 7.85, "r²SCAN+rVV10": 7.93, "PBEsol": 7.97, "RPBE": 7.18, "HSE06": 7.55}, {"member": "50°", "r²SCAN": 7.85, "r²SCAN+rVV10": 7.93, "PBEsol": 7.97, "RPBE": 7.18, "HSE06": 7.55}], "agreement": {"margin": 0.1, "all methods": {"on_each_member's_sign": {"agree": 3, "disagree": 0}, "on_each_pair's_order": {"agree": 0, "disagree": 0, "too_close_to_tell": 3}}, "r²SCAN+rVV10 against r²SCAN": {"on_each_member's_sign": {"agree": 3, "disagree": 0}, "on_each_pair's_order": {"agree": 0, "disagree": 0, "too_close_to_tell": 3}, "mean_difference": 0.08, "mean_absolute_difference_as_percent_of_the_mean_size": 1.0, "mean_absolute_difference_in_changes_between_members_as_percent_of_their_mean_size": null}, "PBEsol against r²SCAN": {"on_each_member's_sign": {"agree": 3, "disagree": 0}, "on_each_pair's_order": {"agree": 0, "disagree": 0, "too_close_to_tell": 3}, "mean_difference": 0.12, "mean_absolute_difference_as_percent_of_the_mean_size": 1.5, "mean_absolute_difference_in_changes_between_members_as_percent_of_their_mean_size": null}, "RPBE against r²SCAN": {"on_each_member's_sign": {"agree": 3, "disagree": 0}, "on_each_pair's_order": {"agree": 0, "disagree": 0, "too_close_to_tell": 3}, "mean_difference": -0.67, "mean_absolute_difference_as_percent_of_the_mean_size": 8.5, "mean_absolute_difference_in_changes_between_members_as_percent_of_their_mean_size": null}, "HSE06 against r²SCAN": {"on_each_member's_sign": {"agree": 3, "disagree": 0}, "on_each_pair's_order": {"agree": 0, "disagree": 0, "too_close_to_tell": 3}, "mean_difference": -0.3, "mean_absolute_difference_as_percent_of_the_mean_size": 3.8, "mean_absolute_difference_in_changes_between_members_as_percent_of_their_mean_size": null}}}]}